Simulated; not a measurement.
{"formula": "NaIO4", "space_group": "I4_1/a", "property": "relaxed structure and ground state", "method": {"name": "PBEsol", "program": "dft", "in_general": "The crystal is relaxed with density functional theory in a plane-wave PAW code, using PBEsol, a GGA functional, with spin. DFT starts from a learned potential's guess (PET-MAD or PET-OMat) where that lies near the starting structure, and from the starting structure too where the guess goes far. A few collinear magnetic orders are tried wherever a moment survives, and the relaxation keeps the starting symmetry unless such an order lowers it. All this is at 0 K, for perfectly ordered crystals, without zero-point energy, spin–orbit coupling, a Hubbard U or long-range dispersion forces."}, "values": {"volume_Å3_per_atom": 14.01, "density_g_per_cm3": 4.22, "formation_energy_eV_per_atom": -0.672, "band_gap_eV": 1.89, "least_direct_gap_eV": 1.92, "magnetic_order": "none"}, "structure": {"origin_choice": 2, "cell": {"a": 5.345, "c": 11.77}, "sites": [["Na", "4a", 0, 0.25, 0.125], ["I", "4b", 0, 0.25, 0.625], ["O", "16f", 0.1537, 0.0146, 0.7077]], "relaxed_in": "PBEsol", "starting_structure": "a measured one from the Crystallography Open Database", "before_relaxation": {"space_group": "I4_1/a", "origin_choice": 2, "cell": {"a": 5.337, "c": 11.947}, "sites": [["Na", "4a", 0, 0.25, 0.125], ["I", "4b", 0, 0.25, 0.625], ["O", "16f", 0.1501, 0.0159, 0.7056]]}}, "measured": ["Measured at an unlisted temperature: a = 5.337 Å and c = 11.947 Å (Kálmán and Cruickshank, Acta Crystallographica B 26, 1782, 1970; COD 2106357). The relaxed volume is 1.2% smaller. In the measured cell, the relaxed fractional coordinates put every atom within 0.04 Å of its measured place."], "notes_on_the_results": {"notes": ["Relaxed NaIO₄: space group I4_1/a, 12 atoms in the primitive cell, 14.01 Å³ per atom, 4.22 g/cm³", "Neighbours: Na has 8 O (4 at 2.52 and 4 at 2.56 Å) [NaO₈ triangular dodecahedron]. I has 4 O at 1.79 Å [IO₄ tetrahedron, angles 107 to 114°]. O has 1 I at 1.79 Å and 2 Na at 2.52 and 2.56 Å. The shortest Na–Na distance is 3.98 Å.", "Formation energy: −0.672 eV per atom, from bcc Na (space group Im-3m), solid I₂ (space group Cmce) and O₂ molecules.", "Magnetism: no moments survive from a start with parallel spins.", "Band gap (PBEsol): 1.89 eV, indirect, from the zone-boundary point k = (0, 0, 1) to Γ. The least direct gap is 1.92 eV, at Γ. Here k is in the reciprocal axes of the conventional cell."]}, "run_times": {"this_calculation": ["PBEsol single point, 2 runs (12 atoms): 6 s (245 k-points) and 8 s (75 k-points, spin-polarised) on 4 vCPUs (Intel Xeon).", "PBEsol relaxation (12 atoms, 75 k-points, 6 steps): 16 s on 4 vCPUs (Intel Xeon).", "PBEsol single point with band energies, 2 runs (12 atoms, 75 k-points): 3 s (bands at 21 k-points) and 9 s (bands at 81 k-points) on 4 vCPUs.", "Together these used 2.8 vCPU-minutes."]}}